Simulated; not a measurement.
{"formula": "TaRu4Ga3", "space_group": "I4/mmm", "property": "optical response and colour of a metal", "method": {"name": "r²SCAN", "program": "dft", "known_error": "In our tests on 21 metals, its reflectance near 633 nm missed the measured one by 4 percentage points in the median, but by 19 to 28 in copper, TiN and AuAl₂, and in an earlier test by 38 in VN."}, "notes": ["The spectrum is that of independent particles, without local fields or spin–orbit coupling. The free electrons' damping isn't calculated, but taken as 0.1 eV. The transitions between bands are smeared by 0.1 eV, and their lifetimes, which would smooth peaks and dips, are left out.", "A reflectance is a flat surface's at normal incidence, and the colour is that of its mirror reflection in daylight. They and ε are means over polarisations. The film is free-standing and has that mean ε, and the sunlight is AM1.5G. The sphere is far smaller than the wavelength, and a value for a range is a mean over photon energy.", "The lowest plasmon is taken as the first energy at which ε₁ rises through zero with an ε₂ under 2, or under 5 if that zero is sharp. The strongest peak of energy loss can lie far higher. Over 8 eV ε₁ often grazes zero, so the plasmon can be many eV wide, and another zero could have counted. Its energy hasn't been tested against measurement."], "structure": {"cell": {"a": 4.304, "c": 12.084}, "sites": [["Ta", "2a", 0, 0, 0], ["Ru", "8g", 0, 0.5, 0.129], ["Ga", "2b", 0, 0, 0.5], ["Ga", "4e", 0, 0, 0.251]], "relaxed_in": "r²SCAN", "starting_structure": "a calculated one from the Alexandria database"}, "values": {"unscreened_plasma_energy_of_free_electrons_eV": 4.77, "least_unscreened_plasma_energy_over_polarisations_eV": 4.33, "polarisation_of_plasmon_and_onset": "across c", "lowest_plasmon_eV": 21.98, "interband_onset_eV": null, "reflectance_percent": {"450 nm": 49, "550 nm": 43, "633 nm": 45, "650 nm": 45}, "permittivity_at_633_nm": {"ε1": 12, "ε2": 17}, "interband_ε2": {"0.5 eV": 14, "0.75 eV": 12, "1 eV": 12, "1.25 eV": 10, "1.5 eV": 13, "2 eV": 17, "3 eV": 22, "5 eV": 12}, "colour_CIELAB": {"L*": 72, "a*": 4, "b*": -5, "C*": 6}, "sunlight_absorbed_by_an_opaque_piece_percent": 51, "daylight_through_a_10_nm_film_percent": 27, "width_of_hyperbolic_range_eV": 0.0, "absorption_of_a_small_sphere_in_water_um2_per_um3": {"400 to 700 nm": 8.3, "700 to 1350 nm": 6.6}, "mean_interband_ε2_from_800_to_2500_nm": 12}, "ground_state": {"method": "r²SCAN", "program": "dft", "energy_above_hull_meV_per_atom": 0, "magnetic_order": "none"}, "notes_on_the_results": {"notes": ["The free electrons' plasma energy is 4.77 eV (5.0 across c and 4.3 along c). The plasmon is given for light polarised across c, where the crystal conducts best. That polarisation's ε₁ first rises through zero at 1.14 eV, but with an ε₂ of 10 that is too damped to count as a plasmon. The lowest zero that is sharp, or has little loss, is the plasmon at 21.98 eV.", "Up to 8 eV, the mean ε₂ of the transitions between bands has a local peak of 23 at 2.9 eV. For light polarised across c, the ε₂ of the transitions between bands is already over 1 at 0.3 eV, the lowest energy that is looked at, so no onset is given. A clear window, in which it stays under 1 just above the plasmon, is looked for only where the plasmon lies under 5 eV.", "At 633 nm, depending on the polarisation, it reflects 44% across c and 48% along c, a contrast of 3 points by the unrounded values.", "Between 0.5 and 5 eV, a small sphere of it in water absorbs with its most prominent peak at 1.11 eV, where its cross-section for each volume is 9.0 μm² per μm³ and ε is −1.1 + 11i for the polarisation that absorbs most. By 5 eV that cross-section has risen further, to 43. The sphere's plasmon needs ε₁ near −3.5 and a small ε₂.", "From 6.61 eV to 6.80 eV, ε₁ is negative for one polarisation and positive for another, and that is the widest of several such stretches. But to count as hyperbolic it has to be larger in size than ε₂ in both, and no such range is 0.05 eV wide. Within that stretch it comes nearest at 6.72 eV, where ε is −1.3 + 9.3i across c and 0.65 + 8.7i along c."]}, "run_times": {"this_property": ["r²SCAN single point with independent-particle optics (8 atoms, 512 k-points, 61 empty bands): 15 min on 4 vCPUs (AMD EPYC)."]}}